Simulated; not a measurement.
{"formula": "YMoN3", "space_group": "P2_1/m", "property": "infrared spectrum", "method": {"name": "r²SCAN, from the harmonic vibrations at Γ and the Born charges", "program": "dft", "known_error": "In our tests of r²SCAN on 200 measured infrared and Raman lines of 41 crystals, half of the frequencies were within 1.6% and nine in ten within 7%, soft ones worst, but no intensity was compared with a measurement."}, "notes": ["By symmetry, the optical modes are 10Ag + 5Bg, seen in Raman spectra alone; and 4Au + 8Bu, seen in infrared spectra alone.", "Only a few kinds of bond are examined in naming a mode's motion, so it may also stretch others.", "The lines are at their harmonic, transverse frequencies, and a negative one is imaginary. Stability away from Γ wasn't calculated. Intensities are areas, averaged over directions and for a mole of the formula as it's written. A relative one has the largest as 100, and is null where symmetry forbids the line. Brackets give the direction of the field that is absorbed. Only the main shares of the kinetic energy are given.", "The remaining notes are on the crystal's structure and ground state.", "The gap in r²SCAN is typically 20 to 30% too narrow, by our tests."], "caution": "Some of these results are doubtful; see the notes after them.", "structure": {"cell": {"a": 5.703, "b": 3.632, "c": 7.932, "beta": 109.13}, "sites": [["Y", "2e", 0.1997, 0.25, 0.3981], ["Mo", "2e", 0.3888, 0.25, 0.8177], ["N", "2e", 0.0751, 0.25, 0.652], ["N", "2e", 0.5641, 0.25, 0.6635], ["N", "2e", 0.6295, 0.25, 0.0923]], "relaxed_in": "r²SCAN", "starting_structure": "a calculated one from the Alexandria database"}, "values": {"infrared_active_lines": 12, "strongest_line_cm-1": null, "as_calculated_for_the_unstable_structure": {"strongest_line_cm-1": 682, "its_intensity_km_per_mol": 2375, "total_intensity_km_per_mol": 12722, "highest_polar_longitudinal_frequency_cm-1": 937, "lines": [{"frequency_cm-1": -36, "symmetry": "Bg", "relative_intensity": null, "raman_active": true, "kinetic_energy": "Mo 94%"}, {"frequency_cm-1": 91, "symmetry": "Bu (⊥ b)", "relative_intensity": 7, "raman_active": false, "kinetic_energy": "N 48%, Y 34%, Mo 18%"}, {"frequency_cm-1": 111, "symmetry": "Ag", "relative_intensity": null, "raman_active": true, "kinetic_energy": "Mo 65%, N 24%"}, {"frequency_cm-1": 124, "symmetry": "Au (∥ b)", "relative_intensity": 6, "raman_active": false, "kinetic_energy": "Mo 49%, Y 47%"}, {"frequency_cm-1": 162, "symmetry": "Bg", "relative_intensity": null, "raman_active": true, "kinetic_energy": "Y 96%"}, {"frequency_cm-1": 163, "symmetry": "Ag", "relative_intensity": null, "raman_active": true, "kinetic_energy": "Y 87%"}, {"frequency_cm-1": 178, "symmetry": "Ag", "relative_intensity": null, "raman_active": true, "kinetic_energy": "Y 66%, Mo 18%, N 16%"}, {"frequency_cm-1": 234, "symmetry": "Bu (⊥ b)", "relative_intensity": 11, "raman_active": false, "kinetic_energy": "Y 46%, N 37%, Mo 18%"}, {"frequency_cm-1": 239, "symmetry": "Ag", "relative_intensity": null, "raman_active": true, "kinetic_energy": "Mo 39%, N 34%, Y 27%"}, {"frequency_cm-1": 251, "symmetry": "Bu (⊥ b)", "relative_intensity": 14, "raman_active": false, "kinetic_energy": "N 45%, Y 38%, Mo 17%"}, {"frequency_cm-1": 305, "symmetry": "Ag", "relative_intensity": null, "raman_active": true, "kinetic_energy": "N 63%, Mo 30%"}, {"frequency_cm-1": 313, "symmetry": "Au (∥ b)", "relative_intensity": 83, "raman_active": false, "kinetic_energy": "N 96%"}, {"frequency_cm-1": 371, "symmetry": "Ag", "relative_intensity": null, "raman_active": true, "kinetic_energy": "N 88%"}, {"frequency_cm-1": 376, "symmetry": "Bu (⊥ b)", "relative_intensity": 11, "raman_active": false, "kinetic_energy": "N 83%, Mo 17%"}, {"frequency_cm-1": 394, "symmetry": "Au (∥ b)", "relative_intensity": 82, "raman_active": false, "kinetic_energy": "N 85%"}, {"frequency_cm-1": 404, "symmetry": "Bg", "relative_intensity": null, "raman_active": true, "kinetic_energy": "N 97%"}, {"frequency_cm-1": 431, "symmetry": "Bg", "relative_intensity": null, "raman_active": true, "kinetic_energy": "N 98%"}, {"frequency_cm-1": 458, "symmetry": "Bu (⊥ b)", "relative_intensity": 74, "raman_active": false, "kinetic_energy": "N 78%, Mo 22%"}, {"frequency_cm-1": 513, "symmetry": "Au (∥ b)", "relative_intensity": 85, "raman_active": false, "kinetic_energy": "N 96%", "motion": "stretches Mo–N"}, {"frequency_cm-1": 514, "symmetry": "Ag", "relative_intensity": null, "raman_active": true, "kinetic_energy": "N 88%"}, {"frequency_cm-1": 550, "symmetry": "Ag", "relative_intensity": null, "raman_active": true, "kinetic_energy": "N 100%", "motion": "stretches Mo–N"}, {"frequency_cm-1": 562, "symmetry": "Bu (⊥ b)", "relative_intensity": 22, "raman_active": false, "kinetic_energy": "N 93%", "motion": "stretches Mo–N"}, {"frequency_cm-1": 682, "symmetry": "Bu (⊥ b)", "relative_intensity": 100, "raman_active": false, "kinetic_energy": "N 82%, Mo 18%", "motion": "stretches Mo–N"}, {"frequency_cm-1": 731, "symmetry": "Ag", "relative_intensity": null, "raman_active": true, "kinetic_energy": "N 85%", "motion": "stretches Mo–N"}, {"frequency_cm-1": 733, "symmetry": "Bg", "relative_intensity": null, "raman_active": true, "kinetic_energy": "N 99%", "motion": "stretches Mo–N"}, {"frequency_cm-1": 873, "symmetry": "Bu (⊥ b)", "relative_intensity": 40, "raman_active": false, "kinetic_energy": "N 97%", "motion": "stretches Mo–N"}, {"frequency_cm-1": 936, "symmetry": "Ag", "relative_intensity": null, "raman_active": true, "kinetic_energy": "N 93%", "motion": "stretches Mo–N"}]}}, "ground_state": {"method": "r²SCAN", "program": "dft", "energy_above_hull_meV_per_atom": 51, "magnetic_order": "none"}, "notes_on_the_results": {"notes": ["The second strongest line, at 513 cm⁻¹, is 85% as strong as the strongest, so a small error could make them change places. No line or strength counts as a value, since the structure is unstable.", "The Born charges, as means over directions and each element's atoms, are 4.02 for Y, 6.43 for Mo and −3.48 for N. A line's dipole needn't follow from the mean Born charges, since their principal values run from 3.66 to 8.97 for Mo and from −7.90 to −0.46 for N.", "An imaginary frequency means that in r²SCAN the crystal would distort along that vibration. Moving the atoms along the vibration at 36i cm⁻¹ would lower the space group to P-1.", "The remaining notes are on the crystal's structure and ground state.", "The crystal lies 51 meV per atom above another structure of this formula, one from the Materials Project in space group C2/c."]}, "run_times": {"this_property": ["r²SCAN DFPT Γ-point phonons, permittivity and Born charges with their ground state (10 atoms, 144 k-points, further k-points of its own for the field's response): 48 s on 16 vCPUs (Intel Xeon)."]}}